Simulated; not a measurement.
{"formula": "NiInSn3", "space_group": "C2/m", "property": "electric field gradients and quadrupole couplings", "method": {"name": "r²SCAN", "program": "our DFT code", "known_error": "In our tests on 74 crystals, 83 quadrupole couplings of various elements lay typically 10% from the measured ones, and within 25% four times in five, though small ones can be far off."}, "notes": ["The gradients are for atoms at rest. Vzz is the tensor's principal value of largest size. A coupling is the size of eQVzz/h, for the isotope's tabulated quadrupole moment Q (Stone, IAEA, INDC(NDS)-0833, 2021). A site's number counts its element's sites in the structure's order.", "Spin–orbit coupling is left out, which can move the gradients at and beside In and Sn. In our tests it moved some heavy elements' by next to nothing, and Bi's in Bi₂Se₃ by over half.", "The gradient at Ni is less sure than the known error says. In our repeats of gradients over 0.3 × 10²¹ V/m² that passed our other checks, our DFT code's and VASP's sizes differed by over a quarter at 17 of 48 sites of Ni and 12 of 44 of Ir, against 4% of all others.", "The remaining notes are on the crystal's structure and ground state.", "r²SCAN puts grey tin, the reference for Sn, about 0.1 eV per atom too far below white tin, the metal (against the real difference in Mehl et al., arXiv:2010.07168). So a metal's formation energy can be about 0.1 eV too high for each Sn atom, as our fit to measured intermetallics also finds, with a wide scatter. That changes its energy above the hull only where elemental Sn is a competing phase."], "caution": "Some of these results are doubtful; see the notes after them.", "values": {"sites": {"Ni": {"Vzz_1e21_V_per_m2": 0.4, "asymmetry": 0.79, "isotope": "61Ni", "quadrupole_coupling_size_MHz": 1.57, "highest_NQR_line_MHz": 0.861}, "In": {"Vzz_1e21_V_per_m2": 11.7, "asymmetry": 0.84, "Vzz_axis": "along b", "isotope": "115In", "quadrupole_coupling_size_MHz": 218, "highest_NQR_line_MHz": 34.1}, "Sn1": {"Vzz_1e21_V_per_m2": -11.1, "asymmetry": 0.88}, "Sn2": {"Vzz_1e21_V_per_m2": -11.6, "asymmetry": 0.93}}}, "structure": {"cell": {"a": 10.623, "b": 8.33, "c": 6.525, "beta": 127.7}, "sites": [["Ni", "4i", 0.2426, 0, 0.3742], ["In", "4i", 0.452, 0, 0.2352], ["Sn", "4i", 0.0577, 0, 0.8341], ["Sn", "8j", 0.2379, 0.3014, 0.2667]], "relaxed_in": "r²SCAN", "starting_structure": "a calculated one from the Alexandria database"}, "ground_state": {"method": "r²SCAN", "program": "our DFT code", "energy_above_hull_meV_per_atom": 138, "magnetic_order": "none"}, "notes_on_the_results": {"notes": ["By Löwdin's projections, In's p orbital along the axis of Vzz holds 0.56 electrons, and the two across it 0.68 each on average. These counts move charge from anions to cations, so they compare only between sites with like neighbours, and to about 0.03 electron. In our tests an imbalance of under 0.2 electron followed the gradient poorly.", "At Ni, Sn1 and Sn2, a coarser mesh of k-points may change the gradient by up to a quarter, or by 0.04 × 10²¹ V/m² where it is small.", "Where the asymmetry is near 1, Vzz's sign and axis say little."]}, "run_times": {"this_property": ["Our DFT code, r²SCAN single point with electric field gradients, 2 runs (10 atoms): 31 s (800 k-points) and 68 s (1,872 k-points) on 16 vCPUs (Intel Xeon).", "Our DFT code, r²SCAN single point (10 atoms, 360 k-points): 24 s on 16 vCPUs (Intel Xeon).", "Together these used 33 vCPU-minutes."]}}